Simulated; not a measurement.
{"formula": "Cs3RbMg2Pb2", "space_group": "Pm", "property": "refractive index and optical absorption", "method": {"name": "r²SCAN by independent particles, moved to HSE06's gap, without excitons, local fields, phonons or spin–orbit coupling", "program": "dft", "known_error": "In our tests on 54 crystals with direct gaps over 1.2 eV, it missed the refractive index measured below the gap by 3% on average, while Abbe numbers were about a quarter too high, and absorption near the edge was often only half the measured."}, "notes": ["If p, d or f levels of Pb form a band edge, spin–orbit coupling mixes them, which can brighten a weak or forbidden transition, though not one that parity forbids, and can shrink the spread between polarisations.", "The remaining notes are on the crystal's structure and ground state.", "The ground state's two gaps alone don't show whether spin–orbit coupling has inverted the bands.", "Without spin–orbit coupling, the gap in r²SCAN of a compound of Pb, Bi or Po can be far wider than the real one, as it is in PbTe and Bi₂Te₃.", "With spin–orbit coupling a gap in r²SCAN is usually too narrow, unless the bands are inverted, so it needn't be nearer the real one than the gap without."], "caution": "Some of these results are doubtful; see the notes after them.", "values": {"refractive_index_at_long_wavelengths": 3.4, "electronic_permittivity": 11.6, "refractive_index_at_589_nm": 2.39, "refractive_index_at_589_nm_by_polarisation": {"at 53° from c": 2.6, "along b": 2.57, "at 37° from a": 2.15}, "birefringence_at_long_wavelengths": 0.66, "birefringence_at_589_nm": 0.445, "abbe_number": null, "onset_of_direct_absorption_at_1_per_μm_eV": 0.71, "onset_above_band_gap_eV": 0.4, "onset_of_direct_absorption_at_10_per_μm_eV": 1.35, "direct_absorption_at_589_nm_per_μm": 66, "efficiency_of_an_ideal_solar_cell_0.5_μm_thick_by_direct_absorption_percent": 4.8}, "structure": {"cell": {"a": 7.485, "b": 6.923, "c": 7.697, "beta": 105.99}, "sites": [["Cs", "1a", 0, 0, 0], ["Cs", "1a", 0.3412, 0, 0.6681], ["Cs", "1b", 0.0759, 0.5, 0.3855], ["Rb", "1b", 0.7326, 0.5, 0.7173], ["Mg", "2c", 0.5392, 0.2495, 0.1968], ["Pb", "1a", 0.781, 0, 0.4456], ["Pb", "1b", 0.3051, 0.5, 0.9418]], "relaxed_in": "r²SCAN", "starting_structure": "a calculated one from the Open Quantum Materials Database"}, "ground_state": {"method": "r²SCAN", "program": "dft", "energy_above_hull_meV_per_atom": 2, "magnetic_order": "none"}, "notes_on_the_results": {"notes": ["Every transition is moved up by 0.02 eV, which makes the least direct gap 0.37 eV, as in HSE06. The band gap in HSE06 is 0.32 eV, and without phonons nothing is absorbed between the two.", "The transition across r²SCAN's least direct gap, at Γ, is forbidden or nearly so: its Kane energy 2|p|²/m is under 0.01 eV. The first transition at that point whose mean Kane energy is 1 eV or more lies 0.28 eV higher.", "Direct absorption that is under 1 per μm, but can still matter in a thick piece, begins at the least direct gap of 0.37 eV.", "Some polarisation reaches 1 per μm at 0.63 eV, and at 0.88 eV all of them do, a spread of 0.26 eV. The first polarisation lies at 30° from c and the last at 48° from c, 78° apart.", "Up to 7 eV, the mean ε₂, smoothed by 0.1 eV, has peaks of 21 at 1.9 eV and 6.4 at 3.3 eV.", "Light of 589 nm lies above the direct gap, so the index there is the real part of a complex one, which we haven't tested and which can change fast with the wavelength. The mean index doesn't rise from 656 nm to 486, where it is 3.78 and 1.66, so it has no Abbe number.", "Sunlight (AM1.5G) offers 68.7 mA/cm² above the band gap of 0.32 eV, of which a film 500 nm thick on a mirror, with no reflection at its front, absorbs 59.2 by direct transitions. With only the radiative loss of a perfect absorber with that gap, a film's efficiency would be 4.8%.", "Spin–orbit coupling, which is left out, widens the least direct gap by 0.10 eV, and may move the onsets by as much. A solar cell's efficiency could be far from this one.", "Spin–orbit coupling may invert these bands, which would make this spectrum's edge false.", "The onsets share the error of HSE06's gap. In our tests on 27 semiconductors to which it gave under 1 eV, HSE06 missed the measured gap by 0.2 eV on average."]}, "run_times": {"this_property": ["HSE06 single point with band energies (8 atoms, 36 k-points, bands at 7 k-points): 41 s on 16 vCPUs (Intel Xeon).", "r²SCAN single point with independent-particle optics (8 atoms, 90 k-points, 105 bands, k·p interpolation between the k-points): 2.3 min on 4 vCPUs (Intel Xeon).", "r²SCAN single point with independent-particle optics (8 atoms, 90 k-points, 1 k-point for the optics, 13 empty bands): 50 s on 4 vCPUs (Intel Xeon).", "Together these used 23 vCPU-minutes."]}}